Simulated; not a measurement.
{"formula": "Mg8Ni2Pd", "space_group": "C2/m", "property": "plasma frequency and Fermi velocity", "method": {"name": "r²SCAN", "program": "The DFT code and BoltzTraP2 26.3.1", "known_error": "In our tests on 28 metals, its plasma frequencies missed the measured ones by 13% in the median and were mostly too high, most of all in the magnets Fe and FeSn, at 1.7 and 2.6 times the measured."}, "notes": ["BoltzTraP2 interpolated the bands from 7166 irreducible k-points. The sums over the Fermi surface are at 300 K, without spin–orbit coupling. The plasma frequency is Drude's, unscreened. All electrons are taken to have one mean free path λ, which isn't calculated. Correlations that make electrons heavier are left out."], "values": {"plasma_frequency_eV": 5.33, "rms_fermi_velocity_1e5_m_per_s": 6.8, "resistivity_times_mean_free_path_1e-16_ohm_m2": 12.4, "lowest_plasma_frequency_eV": 4.87, "highest_plasma_frequency_eV": 5.56, "resistivity_times_mean_free_path_along_best_axis_1e-16_ohm_m2": 11.1, "resistivity_times_mean_free_path_along_worst_axis_1e-16_ohm_m2": 14.9}, "structure": {"cell": {"a": 14.099, "b": 4.431, "c": 6.732, "beta": 113.94}, "sites": [["Mg", "4i", 0.1165, 0, 0.4536], ["Mg", "4i", 0.1759, 0, 0.9292], ["Mg", "4i", 0.3401, 0, 0.7737], ["Mg", "4i", 0.4612, 0, 0.2616], ["Ni", "4i", 0.2924, 0, 0.3472], ["Pd", "2a", 0, 0, 0]], "relaxed_in": "r²SCAN", "starting_structure": "a calculated one from the Alexandria database"}, "ground_state": {"method": "r²SCAN", "program": "dft", "energy_above_hull_meV_per_atom": 66, "magnetic_order": "none"}, "notes_on_the_results": {"notes": ["The plasma frequency is 5.56 eV at 6° from the normal to the ab plane, 5.52 along b and 4.87 at 6° from a, with a root mean square of 5.33. On their own k-mesh, these sums have 0.41 states per eV and atom at the Fermi level.", "The resistivity times λ is 11.1 × 10⁻¹⁶ Ω m² at 10° from c, 11.7 along b and 14.9 at 10° from the normal to the bc plane, with a harmonic mean of 12.4."]}, "run_times": {"this_property": ["r²SCAN single point with band energies, 14 runs (11 atoms, 243 k-points): from 11 s (bands at 121 k-points) to 56 s (bands at 1,171 k-points) on 16 vCPUs, summing to 5.9 min.", "BoltzTraP2, band interpolation and Boltzmann transport, 4 runs (11 atoms): from 12 s (6 bands, 121 irreducible k-points) to 42 s (7 bands, 2,342 irreducible k-points) on 4 vCPUs (AMD EPYC), summing to 79 s.", "BoltzTraP2, band interpolation and Boltzmann transport (11 atoms, 7 bands, 7,166 irreducible k-points): 2.3 min on 32 vCPUs (Intel Xeon).", "Together these used 2.9 vCPU-hours."]}}